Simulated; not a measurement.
{"formula": "SrMg2N2", "space_group": "P-3m1", "property": "Seebeck coefficient against doping and temperature", "of": {"carriers": "holes"}, "method": {"name": "Boltzmann equation at a constant relaxation time, on HSE06's bands with spin–orbit coupling, as our own script fitted them to its levels and r²SCAN's", "program": "The DFT code and BoltzTraP2 26.3.1"}, "notes": ["BoltzTraP2 interpolated the bands from 235 k-points that symmetry leaves distinct, and misses further points near the edges by about 2 meV.", "Each mass is that of one parabolic band with as many holes and the same conductivity or Seebeck coefficient.", "The values without an axis are for grains of all orientations side by side.", "While one sign of carrier conducts, the coefficient depends on how the relaxation time changes with energy, and not on its length. The second set of values has scattering in proportion to the density of states, which in doped crystals missed measurements by more, nearly always falling short, and sometimes had the wrong sign.", "Doping only moves the Fermi level in the static crystal's bands, which is crude at 10²¹ per cm³. Phonon drag and polarons are left out, and whether the crystal can be so doped or so heated isn't calculated.", "The remaining notes are on the crystal's structure and ground state.", "The gap in r²SCAN is typically 20 to 30% too narrow, by our tests."], "caution": "Some of these results are doubtful; see the notes after them.", "values": {"net_doping_per_cm3": [1e+18, 1e+19, 1e+20, 1e+21], "seebeck_coefficient_microvolt_per_K": {"300 K": [665, 468, 276, 111], "600 K": [768, 570, 373, 189], "900 K": [829, 630, 433, 242]}, "seebeck_coefficient_with_scattering_by_density_of_states_microvolt_per_K": {"300 K": [561, 366, 194, 69], "600 K": [689, 491, 297, 125], "900 K": [752, 554, 357, 172]}, "seebeck_coefficient_by_axis_microvolt_per_K": {"a": {"300 K": [673, 475, 281, 111], "600 K": [770, 572, 374, 190], "900 K": [828, 630, 433, 242]}, "c": {"300 K": [650, 452, 265, 109], "600 K": [764, 566, 370, 189], "900 K": [829, 631, 434, 245]}}, "conductivity_over_relaxation_time_1e18_per_ohm_m_s": {"300 K": [0.023, 0.23, 2.2, 22], "600 K": [0.021, 0.21, 2.1, 21], "900 K": [0.02, 0.2, 2.0, 19]}, "conductivity_over_relaxation_time_by_axis_1e18_per_ohm_m_s": {"a": {"300 K": [0.023, 0.23, 2.3, 23], "600 K": [0.022, 0.22, 2.2, 22], "900 K": [0.021, 0.2, 2.0, 20]}, "c": {"300 K": [0.022, 0.22, 2.1, 20], "600 K": [0.019, 0.19, 1.9, 18], "900 K": [0.018, 0.18, 1.8, 17]}}, "fermi_level_below_the_valence_band_top_eV": {"300 K": [-0.12, -0.06, 0.0, 0.1], "600 K": [-0.31, -0.19, -0.07, 0.07], "900 K": [-0.53, -0.35, -0.17, 0.02]}, "conductivity_mass_in_electron_masses": {"300 K": [1.2, 1.2, 1.3, 1.3], "600 K": [1.3, 1.3, 1.3, 1.4], "900 K": [1.4, 1.4, 1.4, 1.5]}, "seebeck_mass_in_electron_masses": {"300 K": [3.8, 3.8, 3.9, 4.1], "600 K": [4.2, 4.2, 4.2, 4.4], "900 K": [4.5, 4.5, 4.5, 4.6]}, "highest_power_factor_over_relaxation_time_1e10_W_per_m_K2_s": {"300 K": 27, "600 K": 74, "900 K": 110}, "doping_at_that_power_factor_per_cm3": {"300 K": 8e+20, "600 K": 1e+21, "900 K": 1e+21}, "seebeck_coefficient_at_that_power_factor_microvolt_per_K": {"300 K": 126, "600 K": 189, "900 K": 242}, "gap_of_these_bands_eV": 2.9}, "structure": {"cell": {"a": 3.612, "c": 6.346}, "sites": [["Sr", "1a", 0, 0, 0], ["Mg", "2d", "1/3", "2/3", 0.3694], ["N", "2d", "1/3", "2/3", 0.7195]], "relaxed_in": "r²SCAN", "starting_structure": "a calculated one from the Materials Project"}, "ground_state": {"method": "r²SCAN", "program": "dft", "energy_above_hull_meV_per_atom": 0, "magnetic_order": "none"}, "notes_on_the_results": {"notes": ["The bands are r²SCAN's, corrected by a fit to HSE06's own levels at 60 k-points. Near the edges the fit misses a point that is left out of it by about 1 meV, on average.", "The bands have a gap of 2.90 eV, against a gap of 2.41 eV in r²SCAN with spin–orbit coupling.", "Within 0.3 eV of their top, the valence bands have maxima at Γ (one valley), at Γ (one valley, 0.02 eV lower) and at Γ (one valley, 0.05 eV lower).", "The highest power factor is sought among the dopings of 10¹⁷ to 10²¹ per cm³ that give the coefficient the carriers' own sign, and leave the Fermi level within 0.5 eV of the gap. At 600 and 900 K it is still rising at one of those limits."], "on_the_method": {"known_error": "In our only tests with gaps over 1 eV in r²SCAN, on three oxides and TiCoSb, whose gaps reach 2.2 eV, it fell short of all 14 measured coefficients, typically by a third."}}, "run_times": {"this_property": ["r²SCAN+SOC single point with band energies, 4 runs (5 atoms, 196 k-points): from 9 s (bands at 12 k-points) to 14 s (bands at 72 k-points) on 4 vCPUs (AMD EPYC), summing to 45 s.", "r²SCAN+SOC single point with band energies (5 atoms, 196 k-points, bands at 192 k-points): 10 s on 16 vCPUs (AMD EPYC).", "Gaussian-process model of a hybrid's correction to the bands, 3 runs: 1 to 2 s each on 4 vCPUs, summing to 5 s.", "HSE06+SOC single point with band energies, 2 runs (5 atoms, 75 k-points, light settings): 27 s (bands at 20 k-points) and 31 s (bands at 28 k-points) on 16 vCPUs (AMD EPYC).", "BoltzTraP2, band interpolation and Boltzmann transport (5 atoms, 6 bands, 235 irreducible k-points): 7 s on 4 vCPUs (Intel Xeon).", "BoltzTraP2, band interpolation and search for valleys (5 atoms, 6 bands, 235 irreducible k-points): 4 s on 4 vCPUs (Intel Xeon).", "Together these used 22 vCPU-minutes."]}}